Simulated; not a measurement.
{"step": "Al(N(CH3)2)2* + CoCl2* → Al(N(CH3)2)2Cl* + CoCl*", "face": "CoAl(110)", "about": "Part of a network of reactions for the thermal atomic layer deposition of CoAl on itself. The slab was cut from the crystal at rev-vdW-DF2's lattice (a = 2.839 Å), and is 6.2 Å thick, with its lowest 50% of atoms held and Al and Co outermost. It's the face that NiAl and RhAl have lowest in rev-vdW-DF2, and its surface energy is 5% above that of CoAl's own lowest, (210), at the middle of the film's range of chemical potentials. In rev-vdW-DF2's tests of this slab with Cl, CO and an adatom, a finer k-mesh than the energies' moved an energy of adsorption by up to 0.02 eV (0.8%), a wider cell (where the site was the same) by 0.006 eV (0.3%), and more held layers by 0.04 eV (1.9%), where the percentages are of those energies' mean size. The clean slab has no moment in rev-vdW-DF2, but r²SCAN+rVV10 has a magnetic state that is 41 meV an atom lower, which isn't used.", "method": "Plane-wave PAW DFT in our DFT code. rev-vdW-DF2 made the structures and vibrations, from starts that learned potentials proposed, and r²SCAN+rVV10, optB88-vdW and RPBE are single points on those structures. optB88-vdW is close kin to rev-vdW-DF2, so their agreement shows little, and RPBE has no dispersion, so it binds large fragments too weakly. A star marks what is adsorbed. Each fragment is alone in its cell on a clean face, where a film that grows is crowded and rough. Energies are electronic, with no zero-point energy unless they say so. The slab is Al56Co56, with its lowest 56 atoms held, in a cell of 1.60 nm² by 25 Å, with a dipole correction. Its k-mesh is 2×2 shifted for structures and 2×2 shifted for energies, which are extrapolated from a Gaussian smearing of 0.2 eV. Each energy had a search for lower electronic states. rev-vdW-DF2's also tested for a magnet, and the other methods have spin only where it found one. Wavenumbers are with the slab held still, so by the reduced mass the stretch of a bond to one of its atoms is too low, by up to about half where that atom is much the lighter. Reactants and products are each at their lowest found, and apart, from runs that aren't among those timed here. For a metal complex that any cycle doses, a whole silane, H2, O2, O3 and N2O, that is only among the forms in which it lands from the gas. Atoms count as bonded within 1.22 times the sum of their covalent radii plus 0.1 Å, and hollows of different stacking aren't told apart.", "search": "The learned potential PET-MAD began 36 scans and 80 guesses with the bonds half made, and refined the lowest, which it also tried at 24 other places. Another learned potential climbed from 32 copies of the lowest tops. DFT tried 1 of the lowest paths, and a lower one may exist. Moves between sites and conformers are taken to be faster than the step. One calculator jumped between all these structures, which is the likely cause of any warning on its trajectory's energy.", "known_errors": ["Against 15 barriers of small molecules on Ru, Rh, Ir and NiAl, derived from measurements (three are those of functionals that match molecular beams, one of them RPBE), the mean absolute error was 0.41 eV (46% of the mean size) in rev-vdW-DF2, 0.50 (55%) in r²SCAN+rVV10, 0.35 (39%) in optB88-vdW and 0.16 (18%) in RPBE. On average rev-vdW-DF2 put the 7 from the gas 0.56 eV (77%) too low, the 5 splittings on the surface 0.29 eV (31%) too low and the 3 recombinations 0.28 eV (22%) too high. In rev-vdW-DF2, 29 differences between them of over 0.2 eV (0.87 on average) were 58% off, and 86% had the right sign. So rev-vdW-DF2 missed our pass mark (0.2 eV and 25%, with differences under 50% off and 85% right in sign). RPBE met it. Trends between faces are barely tested. No measured case had a halogen, a precursor or a large ligand, or was on Mo or a silicide.", "In all 26 whole reactions that were checked against tabulated enthalpies (of metal halides, carbonyls and RuO₄), all four methods put the way from the gaseous precursor to the film too far uphill, by a mean 1.6 to 1.9 eV a molecule (47% to 57% of the mean size). Their spread doesn't show this error, and how it's shared among the steps is unknown.", "A random 162 steps were searched again on PET-MAD alone, about three times as hard and from another seed. In rev-vdW-DF2 its top was over 0.1 eV lower (about 14% of a typical barrier) in 24, and that much higher in 11. Only 10 of the lower ones were converged saddles that lead to the products, and those were at most 0.5 eV lower.", "As a test of the program alone, VASP made r²SCAN+rVV10 single points on the same structures for 1099 steps of smaller fragments without spin. Its barriers differed from our DFT code's by a mean 0.004 eV (0.6% of their mean size), and by at most 0.03."], "outcome": "The top is a saddle that was converged on DFT's forces, with a negative curvature along its mode. DFT relaxations from its two sides gave the structures before and after it. Those could stop at 0.05 eV/Å, so either may be a shelf and no true minimum.", "top_above_the_reactants_eV": {"optB88-vdW": 0.42, "RPBE": 0.41}, "reaction_energy_eV": {"rev-vdW-DF2": -0.56, "optB88-vdW": -0.72, "RPBE": -0.9, "signs": "agree"}, "rates": {"about": "By transition-state theory, at kT/h over the highest in free energy of the top and the two sides, with no tunnelling, diffusion or count of equivalent paths. Where two fragments meet, a constant is per site, and is to be multiplied by both coverages. The adsorbate's atoms vibrate harmonically on a rigid slab, with imaginary modes and those under 50 cm⁻¹ raised to that, which understates the entropy of what is loosely bound.", "°C": [200, 300, 400], "forward": {"rev-vdW-DF2_zero_point_change_to_the_top_eV": -0.02, "rev-vdW-DF2_prefactor_over_the_top_at_300_°C_per_s": "6.2e+12", "log10_rate_constant_per_s": {"rev-vdW-DF2": [7.7, 8.6, 9.2], "r²SCAN+rVV10": [6.4, 7.5, 8.3], "optB88-vdW": [8.5, 9.2, 9.8], "RPBE": [8.6, 9.4, 9.9], "range": [2.2, 1.9, 1.6], "range_without_RPBE": [2.1, 1.7, 1.5]}}, "backward": {"rev-vdW-DF2_zero_point_change_to_the_top_eV": -0.05, "rev-vdW-DF2_prefactor_over_the_top_at_300_°C_per_s": "1.1e+13", "log10_rate_constant_per_s": {"rev-vdW-DF2": [2.3, 4.2, 5.6], "r²SCAN+rVV10": [3.3, 5.1, 6.3], "optB88-vdW": [1.3, 3.4, 4.9], "RPBE": [-0.4, 2.0, 3.7], "range": [3.7, 3.1, 2.6], "range_without_RPBE": [2.0, 1.7, 1.4]}}}, "in_rev-vdW-DF2": {"apart": {"Al(N(CH3)2)2*": "Al to 2 Al and 2 Co; N to 1 Al (×2)", "CoCl2*": "Co to 2 Al and 2 Co; Cl to 1 Co (×2)", "Al(N(CH3)2)2Cl*": "Al to 2 Al and 1 Co; N to 1 Al (×2)", "CoCl*": "Co to 2 Al and 2 Co"}, "along_the_path": {"before": {"eV_against_the_top_on_the_structures_mesh": -0.6, "parting_Co20–Cl22_Å": 2.15, "forming_Al1–Cl22_Å": 4.53, "bonded": "Al to 2 Al and 2 Co; N to 1 Al (×2); Co to 2 Al and 2 Co; Cl to 1 Co (×2)"}, "top": {"eV_against_the_top_on_the_structures_mesh": 0.0, "parting_Co20–Cl22_Å": 2.65, "forming_Al1–Cl22_Å": 2.43, "bonded": "Al to 2 Al and 2 Co; N to 1 Al; Co to 2 Al and 1 Co; Cl to 1 Co (×2)"}, "after": {"eV_against_the_top_on_the_structures_mesh": -0.12, "parting_Co20–Cl22_Å": 3.73, "forming_Al1–Cl22_Å": 2.29, "bonded": "Al to 2 Al and 2 Co; N to 1 Al; Co to 2 Al and 2 Co; Cl to 1 Co (×2)"}}, "at_the_top": {"bonds_to_the_slab_Å": {"Al1–Co(s)": [2.49, 2.59], "Al1–Al(s)": [2.7, 2.93], "N6–Al(s)": [2.09], "Co20–Al(s)": [2.29, 2.38], "Co20–Co(s)": [2.34], "Cl21–Co(s)": [2.38], "Cl22–Co(s)": [2.42]}, "own_bonds_Å": {"Al1–N6": 1.94, "C2–N6": 1.48, "N6–C7": 1.48, "Al1–N15": 1.83, "C11–N15": 1.45, "N15–C16": 1.45, "Co20–Cl21": 2.22, "Al1–Cl22": 2.43, "Co20–Cl22": 2.65}, "bader_charge_e": -1.0, "bader_charges_e": {"Al1": 2.09, "C2": 0.3, "N6": -1.48, "C7": 0.29, "C11": 0.34, "N15": -1.36, "C16": 0.34, "Co20": -0.28, "Cl21": -0.54, "Cl22": -0.68}, "work_function_eV": {"clean": 5.01, "with_it": 4.57}, "d_band_centre_of_the_bonded_atoms_when_clean_eV": -0.72, "moment_of_the_cell_μB": 3.22, "largest_move_of_a_slab_atom_Å": 0.34, "wavenumbers_cm-1": "21i 61 65 68 70 82 95 115 124 134 147 147 151 166 176 183 195 203 220 232 241 278 287 296 302 365 381 425 514 613 892 955 1016 1047 1064 1073 1088 1106 1130 1142 1198 1234 1379 1390 1405 1408 1413 1418 1425 1429 1436 1441 1447 1459 2800 2830 2890 2892 2895 2901 2952 2956 2964 2995 3013 3025", "structure_Å": "Al1 0.00 0.00 2.01; C2 -2.31 1.59 3.10; H3 -3.03 0.91 2.62; H4 -2.17 1.27 4.15; H5 -2.75 2.60 3.09; N6 -1.02 1.60 2.37; C7 -0.19 2.65 2.99; H8 -0.65 3.65 2.87; H9 -0.06 2.45 4.07; H10 0.81 2.68 2.54; C11 1.24 -2.04 3.68; H12 2.06 -2.58 3.16; H13 1.44 -2.11 4.76; H14 0.30 -2.58 3.47; N15 1.15 -0.65 3.26; C16 2.39 0.05 3.54; H17 3.27 -0.43 3.04; H18 2.61 0.04 4.63; H19 2.36 1.09 3.21; Co20 -4.40 -1.17 1.55; Cl21 -5.82 0.34 2.35; Cl22 -1.88 -1.52 2.26; Al(s) -1.25 1.67 0.30; Al(s) 1.09 -1.78 -0.05; Co(s) 1.03 0.67 -0.16; Co(s) -1.28 -0.99 -0.02; Al(s) -5.99 -1.84 -0.08; Al(s) -3.52 0.01 -0.21; Co(s) -3.64 -2.58 -0.16; Co(s) -5.89 0.66 -0.01"}}, "notes": ["Whatever has over nine atoms other than H is in a wider cell than the rest. Each energy is taken against its own cell's clean slab."], "doubts": ["Some of these results are doubtful; see the notes after them."], "notes_on_the_results": {"doubts": ["CoCl2* has a moment, but r²SCAN+rVV10 would make the whole slab a magnet. So that method ran without spin, and its energy includes rev-vdW-DF2's change with spin, of -0.02 eV.", "CoCl* has a moment, but r²SCAN+rVV10 would make the whole slab a magnet. So that method ran without spin, and its energy includes rev-vdW-DF2's change with spin, of -0.49 eV.", "CoCl* had the program's warning on its electronic state: lower energy magnetic state.", "The top has a moment, but r²SCAN+rVV10 would make the whole slab a magnet. So that method ran without spin, and its energy includes rev-vdW-DF2's change with spin, of -0.35 eV.", "The minimum just before the top, with the reactants side by side, lies 0.11 eV below them apart, so the barrier from there is that much higher."]}, "run_times": ["a search for a fragment's poses with the learned potential PET-MAD (131 atoms): 937 s on 16 vCPUs (AMD EPYC).", "a search for a step's saddles with the learned potential PET-MAD (134 atoms): 8,368 s on 16 vCPUs (Intel Xeon).", "rev-vdW-DF2 search for a saddle and its ends in our DFT code, with the learned potential PET-MAD choosing the steps (134 atoms): 2,447 s on 16 vCPUs (AMD EPYC).", "rev-vdW-DF2 relaxation of a slab in our DFT code (112 atoms): 90 s on 16 vCPUs (AMD EPYC).", "rev-vdW-DF2 single point on a slab in our DFT code, with a search for lower electronic states, 4 runs (112 to 134 atoms): 39 to 1,144 s each on 16 vCPUs (AMD EPYC, Intel Xeon).", "r²SCAN+rVV10 single point on a slab in our DFT code, with a search for lower electronic states, 2 runs (112 to 134 atoms): 200 to 229 s each on 16 vCPUs (AMD EPYC).", "optB88-vdW single point on a slab in our DFT code, with a search for lower electronic states, 2 runs (112 to 134 atoms): 59 to 4,006 s each on 16 vCPUs (AMD EPYC).", "RPBE single point on a slab in our DFT code, with a search for lower electronic states, 2 runs (112 to 134 atoms): 37 to 1,995 s each on 16 vCPUs (AMD EPYC).", "searches for saddles and their ends with a learned potential, and not DFT (134 atoms): 22 s on one shared H100.", "rev-vdW-DF2 force constants of an adsorbate by finite differences in our DFT code, 4 runs (134 atoms): 1,246 to 4,444 s each on 16 vCPUs (AMD EPYC, Intel Xeon)."]}